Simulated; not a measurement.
{"formula": "HfVSi2O7", "space_group": "C2", "property": "altermagnetism and spin splitting", "method": {"name": "r²SCAN+U (U = 1 eV on V)", "program": "dft", "known_error": "Its classing of a given order agreed with a second analysis for all 137 antiferromagnets in our tests, so it is as sure as the calculated order and structure."}, "notes": ["The values leave out spin–orbit coupling.", "The remaining notes are on the crystal's structure and ground state.", "In our tests on oxides, the gap in r²SCAN with a U missed measured ones by 0.5 eV on average, and was about as often too wide as too narrow.", "r²SCAN+U can choose the wrong magnetic order, or give one to a crystal that really has none."], "values": {"is_altermagnet": false, "largest_spin_moment_within_a_sphere_μB": 2.27}, "structure": {"cell": {"a": 6.549, "b": 8.505, "c": 4.71, "beta": 102.14}, "sites": [["Hf", "2a", 0, 0, 0], ["V", "2a", 0, 0.3754, 0], ["Si", "4c", 0.2219, 0.6847, 0.4091], ["O", "2b", 0, 0.6733, 0.5], ["O", "4c", 0.1119, 0.1847, 0.2809], ["O", "4c", 0.2226, 0.8441, 0.2149], ["O", "4c", 0.2504, 0.0303, 0.7838]], "relaxed_in": "r²SCAN+U (U = 1 eV on V)", "starting_structure": "a calculated one from the Open Quantum Materials Database"}, "ground_state": {"method": "r²SCAN+U", "program": "dft", "energy_above_hull_meV_per_atom": 48, "magnetic_order": "antiferromagnetic"}, "notes_on_the_results": {"notes": ["In the calculated order, spins are opposed in all of the V–V pairs at 4.71 Å and in all at 5.37 Å. The real crystal's pattern can be another.", "It isn't an altermagnet, since a translation takes one spin's atoms to the other's, which makes the two spins' bands the same at every k-point. None of the orders that were searched is one."]}}